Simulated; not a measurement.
{"formula": "Mg3MnO2(BO3)2", "space_group": "C2/m", "property": "refractive index and optical absorption", "method": {"name": "r²SCAN+U by independent particles, moved to HSE06's gap, without excitons, local fields, phonons or spin–orbit coupling", "program": "dft", "known_error": "We have no test on magnets, and in our tests on 54 other crystals with direct gaps over 1.2 eV, it missed the refractive index measured below the gap by 3% on average."}, "notes": ["In a magnet one shift for all transitions is crude, and those within an ion's own shell, which colour many such crystals, are missing.", "The onsets share the error of HSE06's gap. In our tests on 44 magnetic insulators of 3d metals, HSE06 missed the measured gap, mostly an edge of absorption, by 0.7 eV on average, and was usually too wide.", "Coordinates of k are in the reciprocal axes of the conventional cell.", "The remaining notes are on the crystal's structure and ground state.", "In our tests on oxides, the gap in r²SCAN with a U missed measured ones by 0.5 eV on average, and was about as often too wide as too narrow.", "r²SCAN+U can choose the wrong magnetic order, or give one to a crystal that really has none."], "caution": "The crystal's structure or ground state is in some doubt; see the notes after the results.", "values": {"refractive_index_at_long_wavelengths": 1.99, "electronic_permittivity": 3.97, "refractive_index_at_589_nm": 2.13, "refractive_index_at_589_nm_by_polarisation": {"at 42° from a": 2.03, "along b": 2.12, "at 43° from c": 2.22}, "birefringence_at_long_wavelengths": 0.124, "birefringence_at_589_nm": 0.19, "abbe_number": 7.3, "onset_of_direct_absorption_at_1_per_μm_eV": 2.88, "onset_above_band_gap_eV": 0.11, "onset_of_direct_absorption_at_10_per_μm_eV": 3.06, "direct_absorption_at_589_nm_per_μm": 0, "efficiency_of_an_ideal_solar_cell_0.5_μm_thick_by_direct_absorption_percent": 5.7}, "structure": {"cell": {"a": 16.804, "b": 3.001, "c": 5.189, "beta": 90.85}, "sites": [["Mg", "2a", 0, 0, 0], ["Mg", "4i", 0.1839, 0, 0.3351], ["Mn", "2d", 0, 0.5, 0.5], ["B", "4i", 0.352, 0, 0.1626], ["O", "4i", 0.0567, 0, 0.3537], ["O", "4i", 0.3088, 0, 0.3815], ["O", "4i", 0.3244, 0, 0.92], ["O", "4i", 0.4376, 0, 0.1851]], "relaxed_in": "r²SCAN+U (U = 1.7 eV on Mn)", "starting_structure": "a guess, made by putting other elements into another crystal's structure, and relaxing or resizing it with learned potentials"}, "ground_state": {"method": "r²SCAN+U", "program": "dft", "energy_above_hull_meV_per_atom": 0, "magnetic_order": "ferromagnetic", "kind_of_order_is_decided_in_this_method": false}, "notes_on_the_results": {"notes": ["Every transition is moved up by 1.01 eV, which makes the least direct gap 2.87 eV, as in HSE06. The band gap in HSE06 is 2.77 eV, and without phonons nothing is absorbed between the two.", "The transition across r²SCAN+U's least direct gap, at the zone-boundary point k = (1, 0, −0.5), is weak: its Kane energy 2|p|²/m is 0.78 eV, as a mean over polarisations. The first transition at that point whose mean Kane energy is 1 eV or more lies 2.36 eV higher.", "Some polarisation reaches 1 per μm at 2.87 eV, and at 3.03 eV all of them do, a spread of 0.17 eV. The first polarisation lies at 13° from a and the last along b, 90° apart.", "Up to 10 eV, the mean ε₂, smoothed, has peaks of 4.0 at 3.4 eV, 2.4 at 4.3 eV and 3.4 at 5.6 eV.", "Sunlight (AM1.5G) offers 3.3 mA/cm² above the band gap of 2.77 eV, of which a film 500 nm thick on a mirror, with no reflection at its front, absorbs 2.5 by direct transitions. With only the radiative loss of a perfect absorber with that gap, a film's efficiency would be 5.7%.", "The remaining notes are on the crystal's structure and ground state.", "The magnetic order is undecided, since the lowest states are too close to rank with confidence.", "The gap depends on the order: in r²SCAN+U and on the same k-points, another state, with opposed spins and no net moment, has a gap that is 0.05 eV wider."]}, "run_times": {"this_property": ["HSE06 single point with band energies (14 atoms, 64 k-points, bands at 7 k-points, spin-polarised): 37 s on 16 vCPUs (AMD EPYC).", "r²SCAN+U single point with independent-particle optics, 2 runs (14 atoms, 336 k-points, spin-polarised): 25 s (1 k-point for the optics, 24 empty bands) and 3.7 min (39 empty bands) on 16 vCPUs (AMD EPYC).", "Together these used 76 vCPU-minutes."]}}